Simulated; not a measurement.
{"formula": "BeSnAsP", "space_group": "I2_12_12_1", "property": "vacancy", "of": {"defect": "Sn vacancy", "ends_as": "As on Sn's site beside a vacancy of As", "charge": 0}, "method": {"name": "r²SCAN supercell, relaxed in a fixed cell", "program": "dft", "known_error": "In 25 pure metals the vacancy's energy was 0.3 eV from the measured one on average and up to 1.1 eV off, and five vacancies other than O's in compounds with a gap were 0.2 to 1.1 eV too low; no alloy or metallic compound was checked, and of magnetic compounds only two oxides, whose O vacancies were 0.3 and 0.9 eV too high."}, "notes": ["It is in a supercell of 64 atoms that repeats every 11.0 Å.", "Only the neutral defect was calculated, though in a crystal with a gap a charged one may cost less.", "The values leave out spin–orbit coupling."], "caution": "Some of these results are doubtful; see the notes after them.", "structure": {"cell": {"a": 5.509, "b": 5.508, "c": 11.087}, "sites": [["Be", "4c", 0, 0.25, 0.1321], ["Sn", "4c", 0, 0.25, 0.6268], ["As", "4b", 0.25, 0.443, 0], ["P", "4a", 0.2026, 0, 0.25]], "relaxed_in": "r²SCAN", "starting_structure": "a calculated one from the Open Quantum Materials Database"}, "values": {"formation_energy_with_its_atom_put_in_its_element_eV": 2.11, "element_as": "grey Sn (space group Fd-3m)", "change_of_net_moment_muB": 0.0}, "ground_state": {"method": "r²SCAN", "program": "dft", "energy_above_hull_meV_per_atom": 8, "magnetic_order": "none"}, "notes_on_the_results": {"notes": ["With no atom moved, it would take 4.52 eV in a run without spin, and perhaps far less with spin.", "Relaxing moves the nearest atoms: 2 P by 0.15 Å inwards; 2 As by 0.19 to 2.45 Å inwards. One As atom moves into the empty site and leaves its own, so the defect is an antisite beside a vacancy of As. The distances that shorten by 0.4 Å or more, to under 3.6 Å, are 1 As–As from 4.36 to 2.50 Å and 2 As–P from 4.13 to 2.42 Å.", "The crystal's gap in r²SCAN is 0.99 eV, and the vacancy leaves no level deep in it, and no free electrons or holes.", "A learned potential (PET-OMat) gave DFT its first guess. It also pushed the atoms around this vacancy to look for other minima, and the lowest that it reached in that way led DFT to the form that counts. Such a search can miss a still lower one. Eight further starting structures for DFT had a new bond or two between the vacancy's anions, or one anion moved into the empty site. Those gave no clearly lower form. Also relaxed: the same site from a starting structure with an anion in the empty site, 0.30 eV higher (its largest move is P's 2.56 Å and its shortest new contact is P–P at 2.27 Å); the same site from the undistorted crystal, 1.98 eV higher (its largest move is As's 0.26 Å); the same site from a starting structure with bonded anions, 2.04 eV higher (its largest move is As's 0.89 Å and its shortest new contact is As–As at 2.62 Å); the same site from a starting structure with bonded anions, 2.20 eV higher; the same site from a starting structure with bonded anions, 2.57 eV higher; the same site from a starting structure with bonded anions, 2.68 eV higher.", "The crystal lies above a mixture that has elemental Sn, so Sn's chemical potential in it may be above the element's, which would raise the energy by as much.", "The remaining notes are on the crystal's structure and ground state.", "At its size, the gap in r²SCAN is typically 20 to 40% too narrow, by our tests, and can be under half the real one."]}, "run_times": {"this_property": ["The learned potential PET-OMat, relaxations of a supercell with a vacancy (63 atoms, 1 defect position): 48 s on 16 vCPUs (AMD EPYC).", "r²SCAN relaxation in a fixed cell, 16 runs (6 k-points): from 34 s (63 atoms, 5 steps) to 2.0 min (63 atoms, spin-polarised, 5 steps) on 16 vCPUs (Intel Xeon), summing to 18 min.", "r²SCAN single point, 31 runs: from 13 s (8 atoms, 288 k-points) to 2.5 min (63 atoms, 36 k-points) on 16 vCPUs (Intel Xeon), summing to 27 min.", "r²SCAN single point (8 atoms, 48 k-points): 9 s on 4 vCPUs (Intel Xeon).", "Together these used 12 vCPU-hours.", "Its runs, timed or not, include those on the perfect crystal, but not any shared ones behind its element's energy."]}}